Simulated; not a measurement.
{"formula": "K2Te2", "space_group": "P6_3/mmc", "property": "relaxed structure and formation energy", "method": {"name": "r²SCAN+rVV10", "program": "dft", "known_error": "On compounds with a large volume per atom in our tests, it missed measured formation enthalpies by 0.06 eV per atom and volumes by 1.7% on average. Its competing phases and elements may have used one too. Put on one zero, their energies agreed within 0.13 meV per atom in nine of ten, but about one magnetic run in fifty ended in another state."}, "notes": ["A learned potential took the relaxation's first steps, and DFT finished it. No distortion of lower symmetry was looked for, except any that an order of spins or orbitals brings, so the crystal may be unstable against one.", "The values with spin–orbit coupling rest on a further run, with no atom moved. All the others leave it out.", "The hull is built from a list of measured and predicted phases of these elements, in the same method. Most of those were relaxed by a learned potential and then loosely by DFT, which in a few left the potential's cell as it was.", "A label such as K1 counts that element's sites, in the structure's order.", "The formation energy is relative to bcc K and trigonal Te.", "A real form can lie above another if it is made at high pressure or temperature. DFT can also misrank two forms, as r²SCAN puts rutile above anatase, and hcp Co above bcc.", "Without spin–orbit coupling, a narrow gap in r²SCAN+rVV10 of a compound of Sb, Te, Hg or Tl can be too wide as well as too narrow.", "With spin–orbit coupling a gap in r²SCAN+rVV10 is usually too narrow, so it needn't be nearer the real one than the gap without."], "structure": {"cell": {"a": 5.557, "c": 12.147}, "sites": [["K", "2a", 0, 0, 0], ["K", "2c", "1/3", "2/3", 0.25], ["Te", "4f", "1/3", "2/3", 0.6342]], "relaxed_in": "r²SCAN+rVV10", "before_relaxation": {"source": "a calculated one from the Materials Project", "space_group": "P6_3/mmc", "cell": {"a": 5.628, "c": 12.288}, "sites": [["K", "2a", 0, 0, 0], ["K", "2c", "1/3", "2/3", 0.25], ["Te", "4f", "1/3", "2/3", 0.6354]]}}, "values": {"formation_energy_eV_per_atom": -0.997, "energy_above_hull_meV_per_atom": 17, "cohesive_energy_eV_per_atom": 2.71, "band_gap_eV": 0.94, "gap_is_direct": true, "least_direct_gap_eV": 0.94, "density_g_per_cm3": 3.41, "volume_Å3_per_atom": 40.6, "magnetic_order": "none", "formation_energy_with_spin_orbit_eV_per_atom": -0.992, "band_gap_with_spin_orbit_eV": 0.7, "least_direct_gap_with_spin_orbit_eV": 0.7, "dimensions_of_bonding": 3, "is_polar": false, "nearest_neighbours_Å": {"Te–Te": 2.81, "K–Te": 3.5}, "neighbours": {"K1": "6 Te at 3.60 Å [KTe₆ octahedron, angles 79 to 101°]", "K2": "6 Te at 3.50 Å", "Te": "1 Te at 2.81 Å and 6 K (3 at 3.50 and 3 at 3.60 Å)"}, "lowest_mixture_of_other_formulas": [{"formula": "K2Te3", "space_group": "Pnma", "share_of_atoms": 0.556, "formation_energy_eV_per_atom": -0.858, "structure_is_from": "the Materials Project"}, {"formula": "K5Te3", "space_group": "I4/m", "share_of_atoms": 0.444, "formation_energy_eV_per_atom": -1.177, "structure_is_from": "the Materials Project"}], "energy_above_that_mixture_meV_per_atom": 3}, "measured": ["Measured: volume 42.70 Å³/atom (diffraction)."], "notes_on_the_results": {"notes": ["The crystal lies 17 meV per atom above another structure of this formula, one built by analogy with a form of RbTe, in space group Pbam. That structure has a formation energy of −1.014 eV per atom and 34.7 Å³ per atom, and is listed with 8 atoms in its primitive cell. On its own mesh of k-points, that structure's gap is 1.0 eV in r²SCAN+rVV10.", "The relaxed crystal is itself among the listed phases, one from the Materials Project, and the Materials Project or the COD lists a sample in its space group.", "No moments survive from a start with parallel spins.", "The band gap is direct, at Γ."]}, "run_times": {"relaxation_and_ground_state": ["r²SCAN+rVV10 single point, 2 runs (8 atoms): 7 s (50 k-points) and 14 s (32 k-points, spin-polarised) on 4 vCPUs (AMD EPYC).", "r²SCAN+rVV10 relaxation (8 atoms, 81 k-points, 7 steps): 18 s on 4 vCPUs (AMD EPYC).", "r²SCAN+rVV10 relaxation (8 atoms, 147 k-points, 2 steps): 5 s on 16 vCPUs (AMD EPYC).", "r²SCAN+rVV10 single point with band energies (8 atoms, 108 k-points, bands at 60 k-points): 8 s on 16 vCPUs (AMD EPYC).", "r²SCAN+rVV10 single point with band energies (8 atoms, 108 k-points, bands at 3 k-points): 9 s on 4 vCPUs (AMD EPYC).", "r²SCAN+rVV10+SOC single point with band energies, 2 runs (8 atoms, 50 k-points): 9 s (bands at 8 k-points) and 9 s (with a search for the band edges over many further k-points) on 16 vCPUs (AMD EPYC).", "Together these used 11 vCPU-minutes."]}}